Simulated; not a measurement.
{"formula": "C10H8N4", "space_group": "P-1", "property": "Bader charges", "method": {"name": "r²SCAN+rVV10, with Bader's analysis of the density", "program": "our DFT code", "known_error": "In our tests on over 100 crystals, our DFT code's and VASP's mean charges of an element differed by 0.01 e in the median, and by about 0.3 e at most, in perchlorates, where our DFT code's match a calculation with all the electrons."}, "notes": ["Sites are numbered by element in the order of the structure's list, and are given only where an element's atoms differ by 0.05 e or more.", "A Bader charge is not an oxidation state: in a salt it's usually smaller, and in an alloy it also counts how the atoms share the space.", "Our own script averages the atoms' charges, and gives any maximum of the density on a bond between two like atoms of a non-metal or metalloid to those atoms."], "caution": "The crystal's structure or ground state is in some doubt; see the notes after the results.", "values": {"mean_charges_e": {"C": 0.28, "H": 0.09, "N": -0.88}, "charges_of_unlike_sites_e": {"C1": -0.04, "C2": 0.56, "C3": 0.35, "C4": -0.03, "C5": 0.55, "N1": -0.49, "N2": -1.27}, "mean_basin_volumes_Å3": {"C": 9.9, "H": 6.2, "N": 14.8}}, "structure": {"cell": {"a": 3.652, "b": 5.743, "c": 10.215, "alpha": 89.51, "beta": 96.39, "gamma": 97.5}, "sites": [["C", "2i", 0.0164, 0.3602, 0.1998], ["C", "2i", 0.039, 0.6052, 0.6697], ["C", "2i", 0.0789, 0.8646, 0.8534], ["C", "2i", 0.2419, 0.0427, 0.7767], ["C", "2i", 0.2947, 0.9881, 0.649], ["H", "2i", 0.0425, 0.5652, 0.3778], ["H", "2i", 0.1328, 0.5022, 0.1401], ["H", "2i", 0.3289, 0.2168, 0.8176], ["H", "2i", 0.4246, 0.1208, 0.5862], ["N", "2i", -0.0101, 0.1044, 0.015], ["N", "2i", 0.1926, 0.7745, 0.5949]], "relaxed_in": "r²SCAN+rVV10", "starting_structure": "a measured one from the Crystallography Open Database"}, "ground_state": {"method": "r²SCAN+rVV10", "program": "our DFT code", "energy_above_hull_meV_per_atom": 300, "magnetic_order": "none"}, "notes_on_the_results": {"notes": ["The remaining notes are on the crystal's structure and ground state.", "Its volume ends 6% smaller than in the measured structure from which it began. The calculation leaves out thermal and zero-point expansion.", "In our tests on crystals of molecules, so narrow a gap in r²SCAN+rVV10 was typically 25 to 40% narrower than HSE06's, which may itself be too narrow."]}, "run_times": {"this_property": ["Our DFT code, r²SCAN+rVV10 single point with Bader charges (22 atoms, 180 k-points): 8 s on 16 vCPUs (AMD EPYC)."]}}